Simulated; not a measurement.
{"formula": "K2Ag2ThS4", "space_group": "C2/m", "property": "effective masses", "method": {"name": "r²SCAN+rVV10 without spin–orbit coupling or phonons, as the bare bands' conductivity masses, averaged over each edge's carriers at 300 K", "program": "The DFT code and BoltzTraP2 26.3.1", "known_error": "We have no test on the bands of thorium, whose masses depend strongly on the functional."}, "notes": ["A carrier's mass is the harmonic mean over directions.", "The distance to the next band is the least at one k-point, among the states within 0.1 eV of the edge.", "In reality an actinide's 5f bands are much changed by spin–orbit coupling and by correlation, which are left out, so the figures for any edge that is made of them are only a rough guide.", "The remaining notes are on the crystal's structure and ground state.", "r²SCAN+rVV10 puts Cu's and Ag's filled d levels too high, so such a compound's gap is typically 0.6 to 1.1 eV too narrow, and can close."], "values": {"electron_mass_mₑ": 0.77, "electron_masses_by_direction_mₑ": {"along b": 0.59, "at 17° from c": 0.62, "at 17° from the normal to the bc plane": 1.7}, "electron_density_of_states_mass_mₑ": 0.78, "effective_density_of_conduction_states_at_300_K_per_cm3": 1.7e+19, "conduction_bottom_at": "Γ", "distance_to_the_next_conduction_band_eV": 0.34, "hole_mass_mₑ": 1.1, "hole_masses_by_direction_mₑ": {"along b": 0.44, "at 2° from a": 3.4, "at 2° from the normal to the ab plane": 16}, "hole_density_of_states_mass_mₑ": 2.2, "effective_density_of_valence_states_at_300_K_per_cm3": 8e+19, "valence_top_at": "Γ", "distance_to_the_next_valence_band_eV": 0.47}, "structure": {"cell": {"a": 14.988, "b": 4.145, "c": 7.647, "beta": 110.86}, "sites": [["K", "4i", 0.1367, 0, 0.5679], ["Ag", "4i", 0.318, 0, 0.0137], ["Th", "2a", 0, 0, 0], ["S", "4i", 0.1972, 0, 0.201], ["S", "4i", 0.489, 0, 0.2426]], "relaxed_in": "r²SCAN+rVV10", "starting_structure": "a calculated one, made by putting other elements into a structure from the Materials Project or the Crystallography Open Database and relaxing it with the learned potential PET-OMat"}, "ground_state": {"method": "r²SCAN+rVV10", "program": "dft", "energy_above_hull_meV_per_atom": 0, "magnetic_order": "none"}, "run_times": {"this_property": ["r²SCAN+rVV10 single point with band energies, 5 runs (9 atoms, 48 k-points): from 8 s (bands at 72 k-points) to 26 s (bands at 320 k-points) on 16 vCPUs, summing to 67 s.", "BoltzTraP2, band interpolation and Boltzmann transport (9 atoms, 3 bands, 485 irreducible k-points): 4 s on 4 vCPUs (AMD EPYC).", "Together these used 18 vCPU-minutes."]}}